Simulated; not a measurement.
{"formula": "Tl2Sc2PaS6", "space_group": "C2/m", "property": "refractive index and optical absorption", "method": {"name": "r²SCAN+rVV10 by independent particles, moved to HSE06's gap, without excitons, local fields, phonons or spin–orbit coupling", "program": "dft", "known_error": "We have no test on magnets, and in our tests on 54 other crystals with direct gaps over 1.2 eV, it missed the refractive index measured below the gap by 3% on average."}, "notes": ["Spin–orbit coupling, which is left out, splits a partly filled f shell, and may change the gap and this spectrum markedly.", "The onsets share the error of HSE06's gap. We have no test on such magnets, and in our tests on four magnetic dioxides of actinides HSE06 missed the measured gap by 0.3 eV on average.", "Coordinates of k are in the reciprocal axes of the conventional cell.", "The remaining notes are on the crystal's structure and ground state.", "Few compounds of Pa have been made, so a missing competing phase is likelier than usual.", "A partly filled 5f shell has several states in r²SCAN, and a calculation can end in one that is up to 0.1 eV per atom above the lowest, with another gap and another ranking of the magnetic orders.", "r²SCAN puts the filled 5f levels of protactinium too high and the empty ones too low, so the real gap may be much wider than r²SCAN's.", "The ground state's two gaps alone don't show whether spin–orbit coupling has inverted the bands.", "With spin–orbit coupling a gap in r²SCAN+rVV10 is usually too narrow, unless the bands are inverted, so it needn't be nearer the real one than the gap without.", "r²SCAN+rVV10 can choose the wrong magnetic order, or give one to a crystal that really has none."], "caution": "Some of these results are doubtful; see the notes after them.", "structure": {"cell": {"a": 6.638, "b": 11.555, "c": 7.799, "beta": 106.33}, "sites": [["Tl", "4g", 0, 0.1646, 0], ["Sc", "4h", 0, 0.3332, 0.5], ["Pa", "2c", 0, 0, 0.5], ["S", "4i", 0.2834, 0, 0.3077], ["S", "8j", 0.2348, 0.1734, 0.6918]], "relaxed_in": "r²SCAN+rVV10", "starting_structure": "a calculated one from the Alexandria database"}, "values": {"refractive_index_at_long_wavelengths": 2.5, "electronic_permittivity": 6.24, "refractive_index_at_589_nm": 2.38, "refractive_index_at_589_nm_by_polarisation": {"at 3° from a": 2.32, "along b": 2.32, "nearly perpendicular to the ab plane": 2.5}, "birefringence_at_long_wavelengths": 0.086, "birefringence_at_589_nm": 0.175, "abbe_number": null, "onset_of_direct_absorption_at_1_per_μm_eV": 1.7, "onset_above_band_gap_eV": 0.02, "onset_of_direct_absorption_at_10_per_μm_eV": 1.81, "direct_absorption_at_589_nm_per_μm": 2.2, "efficiency_of_an_ideal_solar_cell_0.5_μm_thick_by_direct_absorption_percent": 26.2}, "ground_state": {"method": "r²SCAN+rVV10", "program": "dft", "energy_above_hull_meV_per_atom": 42, "magnetic_order": "ferromagnetic", "kind_of_order_is_decided_in_this_method": false}, "notes_on_the_results": {"notes": ["Every transition is moved up by 1.31 eV, which makes the least direct gap 1.70 eV, as in HSE06. That is also its band gap, to within 0.02 eV.", "The transition across r²SCAN+rVV10's least direct gap, at a point near k = (0.23, 1, −0.34), is weak: its Kane energy 2|p|²/m is 0.01 eV, as a mean over polarisations. The first transition at that point whose mean Kane energy is 1 eV or more lies 2.93 eV higher.", "The polarisations' onsets lie close together: their spread, from where one reaches 1 per μm to where all do, is 0.04 eV.", "Up to 9 eV, the mean ε₂, smoothed by 0.1 eV, has peaks of 2.5 at 1.9 eV, 0.74 at 2.4 eV, 9.5 at 4.9 eV and 10 at 6.6 eV.", "Light of 589 nm lies above the direct gap, so the index there is the real part of a complex one, which we haven't tested and which can change fast with the wavelength. The mean index doesn't rise from 656 nm to 486, where it is 2.52 and 2.52, so it has no Abbe number.", "Sunlight (AM1.5G) offers 23.0 mA/cm² above the band gap of 1.68 eV, of which a film 500 nm thick on a mirror, with no reflection at its front, absorbs 20.6. With only the radiative loss of a perfect absorber with that gap, a film's efficiency would be 26.2%. That is as uncertain as the absorption near the edge.", "The shift exceeds the gap that it corrects, so the strength of the absorption near the edge is uncertain. Where that absorption is strong, the index is uncertain too, even at long wavelengths. In a magnet one shift for all transitions is crude, and those within an ion's own shell, which colour many such crystals, are missing. With Tl and Pa, spin–orbit coupling could lower the edge by anything from almost nothing to about 1.2 eV, and no value from this spectrum is corrected for that. If p, d or f levels of Tl and Pa form a band edge, spin–orbit coupling mixes them, which can brighten a weak or forbidden transition, though not one that parity forbids. r²SCAN+rVV10 misplaces the f levels of Pa, so the transitions from or to them are unreliable.", "The remaining notes are on the crystal's structure and ground state.", "The ground state's moments on protactinium are the spins alone, without the orbital moments that spin–orbit coupling brings. The real moments on protactinium, and their order, may be quite different, or they may vanish.", "The magnetic order is undecided, since the lowest states are too close to rank with confidence."]}, "run_times": {"this_property": ["HSE06 single point with band energies, 2 runs (11 atoms, 30 k-points, bands at 6 k-points, spin-polarised): 4.7 to 6.6 min each on 16 vCPUs (Intel Xeon).", "PBEsol+U single point, 2 runs (11 atoms, 12 k-points, spin-polarised): 12 to 30 s each on 4 vCPUs (Intel Xeon).", "PBEsol+U search for the lowest filling of the orbitals (11 atoms, 12 k-points, spin-polarised, light settings): 2.1 min on 4 vCPUs (Intel Xeon).", "r²SCAN+rVV10 single point with independent-particle optics, 2 runs (11 atoms, 160 k-points, spin-polarised): 40 s (1 k-point for the optics, 37 empty bands) and 5.9 min (75 empty bands, k·p interpolation between the k-points) on 16 vCPUs (AMD EPYC).", "Together these used 5.0 vCPU-hours."]}}